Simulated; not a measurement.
{"formula": "K3Pb(HF2)F6", "space_group": "C2/c", "property": "electric field gradients and quadrupole couplings", "method": {"name": "r²SCAN", "program": "dft", "known_error": "In our tests on 74 crystals, 83 quadrupole couplings of various elements lay typically 10% from the measured ones, and within 25% four times in five, though small ones can be far off."}, "notes": ["The gradients are for atoms at rest. Vzz is the tensor's principal value of largest size. A coupling is the size of eQVzz/h, for the isotope's tabulated quadrupole moment Q (Stone, IAEA, INDC(NDS)-0833, 2021). A site's number counts its element's sites in the structure's order.", "Spin–orbit coupling is left out, which can move the gradients at and beside Pb. In our tests it moved some heavy elements' by next to nothing, and Bi's in Bi₂Se₃ by over half.", "We haven't compared a gradient at Pb with measurement, so the known error doesn't cover it.", "Our tests had no ²H.", "The remaining notes are on the crystal's structure and ground state.", "The gap of a halide in r²SCAN is typically 25 to 35% too narrow, by our tests."], "structure": {"cell": {"a": 9.006, "b": 13.909, "c": 6.941, "beta": 93.67}, "sites": [["K", "4e", 0, 0.1492, 0.25], ["K", "8f", 0.222, 0.3992, 0.2129], ["Pb", "4e", 0, 0.6787, 0.25], ["H", "4a", 0, 0, 0], ["F", "4e", 0, 0.5301, 0.25], ["F", "4e", 0, 0.8276, 0.25], ["F", "8f", 0.0384, 0.3178, 0.457], ["F", "8f", 0.1235, 0.0154, 0.4943], ["F", "8f", 0.2261, 0.3167, 0.828]], "relaxed_in": "r²SCAN", "starting_structure": "a guess, made by putting other elements into another crystal's structure, and relaxing or resizing it with learned potentials"}, "values": {"sites": {"K1": {"Vzz_1e21_V_per_m2": 1.5, "asymmetry": 0.78, "Vzz_axis": "along c", "isotope": "39K", "quadrupole_coupling_size_MHz": 2.19, "highest_NQR_line_MHz": 1.2}, "K2": {"Vzz_1e21_V_per_m2": -1.74, "asymmetry": 0.44, "Vzz_axis": "at 36° to its shortest bond (to F)", "isotope": "39K", "quadrupole_coupling_size_MHz": 2.54, "highest_NQR_line_MHz": 1.31}, "Pb": {"Vzz_1e21_V_per_m2": 4.23, "asymmetry": 0.32}, "H": {"Vzz_1e21_V_per_m2": 0.77, "asymmetry": 0.26, "isotope": "2H", "quadrupole_coupling_size_MHz": 0.053, "highest_NQR_line_MHz": 0.043}, "F1": {"Vzz_1e21_V_per_m2": 13.8, "asymmetry": 0.05}, "F2": {"Vzz_1e21_V_per_m2": 12.7, "asymmetry": 0.02}, "F3": {"Vzz_1e21_V_per_m2": 12.3, "asymmetry": 0.02}, "F4": {"Vzz_1e21_V_per_m2": 10.6, "asymmetry": 0.1}, "F5": {"Vzz_1e21_V_per_m2": 13.1, "asymmetry": 0.09}}}, "ground_state": {"method": "r²SCAN", "program": "dft", "energy_above_hull_meV_per_atom": 0, "magnetic_order": "none"}, "run_times": {"this_property": ["r²SCAN single point with electric field gradients (26 atoms, 90 k-points): 11 s on 16 vCPUs (Intel Xeon)."]}}